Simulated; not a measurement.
{"film": "amorphous Ga–Zn oxide (Ga:Zn = 5:1)", "defect": "one added H", "series": "Added H atoms in amorphous Ga–Zn oxide (Ga:Zn = 5:1), from site to site", "method": "Plane-wave PAW DFT in our DFT code, at the one k-point (¼, ¼, ¼) and at the film's own fixed lattice. r²SCAN found the structures, with the middle of a smooth cutoff at 330 eV in the searches and then at 540 eV. HSE06, DD-PBE0 and HISS are single points at those structures, at 510 eV. DD-PBE0 has 1/ε∞ = 0.309 of exact exchange, by the film's calculated ε∞, and HISS is a double range-separated hybrid. An even number of electrons was relaxed without spin, and then tested for a lower magnetic state in r²SCAN, but in the hybrids only at saddles with a narrow gap. \"HSE06, relaxed\" is no single point, but has each structure converged again in HSE06. At each charge DFT relaxed starting structures about the site, and for a full shell that stayed there a learned potential proposed more. The lowest form at the site was taken, which needn't be the lowest in the cell. Where hops were searched, it then settled, step by step, into any lower minimum that it reaches with its electrons kept, either over less than 0.2 eV or, if that minimum is no hop away, by a way no higher than its lowest hop. Values are for the settled form unless they say otherwise. H was searched throughout one sphere, of radius 3.5 Å about an O, so its forms lie at different places. At +1 it's a hydroxyl. At −1 it was searched as H⁻ on metal, and separately as a hydroxyl beside two electrons that metals trap within 4.2 Å of the H, and a level takes the lower of those in each method unless it says otherwise. That second search mostly began by drawing two metals together as the O between them made way. It had no learned potential, hops or settling, so how fast its form arises is unknown, and charge 0 wasn't started from it. A formation energy has the Fermi level at the conduction edge, counts O from ½O₂ and H from ½H₂ at rest, and has Kumagai and Oba's correction for a charge's images. A level (q/q′) is the Fermi level at which those charges tie. Levels are counted from the same method's conduction edge in the perfect cell, with its atoms at rest, so a negative one is in the gap and a positive one in the band. That edge is at Γ, from a 2×2×2 mesh. Electrons that spread over more than a quarter of the atoms are the band's, and give no value. Atoms' shares and charges, lengths and harmonic wavenumbers are r²SCAN's. A free energy adds the ideal gas and three modes for each atom that comes or goes, and no other change in the film's vibrations or edges. To see whether the glass itself had relaxed, each full shell's form was undone, with any missing O put back in the best of up to 25 holes. A form one hop away wasn't, and may include such a gain. It's the end of one of the lowest few hops, and others may end lower. In, Ga and Zn count as bonded to O within 2.65, 2.35 and 2.5 Å, and to H within 2.45, 2.2 and 2.25. A bond to O is broken or made if it passes that by 0.15 Å on both sides. Coordinates are in Å from the O, the vacant site, the H or the middle of two H.", "film's_making": "The film is modelled by 8 cubic, periodic and stoichiometric cells of 174 atoms, with no surface and no hydrogen of their own. A learned potential cooled each from a melt, at 10 K/ps from 1,900 to 700 K, at no pressure. r²SCAN relaxed the cells to zero pressure, though a cube keeps a shear stress of about 1 GPa, and aged them: it put a vacancy (neutral, and +2) or a proton at each O, or a hydride beside each metal atom, relaxed, undid that and relaxed again, and kept any form that was over 0.04 eV lower with no O–O or metal–metal bond. A wider search can still find lower ones. A sputtered or ALD film isn't made so, and its structure may differ.", "known_errors": "At 34 sites r²SCAN's search was repeated with twice the effort and another seed. Of their 60 forms, 49 kept their energy within 0.05 eV. Seven came out lower, by up to 0.4 eV (about 30% of r²SCAN's gap), and four higher, by up to 0.75. Forms in five compositions were relaxed again in cells eight times as large, in r²SCAN at the lower cutoff and with no new search. Some bare vacancies then gave their electrons to the band, and fell by 0.4 to 1.5 eV (30% of r²SCAN's gap or more), so the small cell can hold forms that a film wouldn't. They were all three neutral ones whose filled level lay within 0.3 eV of the conduction edge, three of 13 from there to 0.7, and seven of nine at +1 within 0.6, but none of 13 deeper forms. With electrons kept at the defect, 39 levels moved by 0.05 eV (root mean square; 4% of that gap), and 81 formation energies by 0.06, but 20 others, in which more than five atoms move over 0.5 Å, by 0.18 (15%). At the same structures, 16 r²SCAN levels differed in VASP by 0.04 eV, and 40 formation energies by 0.07 (root mean squares; 3 and 5% of the gap). From each method's conduction edge, 29 levels lay on average 0.57 eV higher in r²SCAN than in the RPA with G₀W₀'s edge, and 0.40 higher in HSE06 (19 and 14% of G₀W₀'s gap). DD-PBE0's and HISS's differed from the RPA's by 2 and 5% of it (root mean squares), though their gaps are 17% wider. Those tests were made before the hydroxyl was searched at −1. With about twice the starts its energy stayed within 0.05 eV at 17 of 24 sites, fell at six, by up to 0.3 eV (about 25% of r²SCAN's gap), and rose at one, by 0.4. A site then also starts from the whole cell's other minima, which lowered about one in eight, by a median of 0.3 eV and up to 1.2. Others may be missed by as much. In cells eight times as large, 20 forms with two electrons trapped beside one H were relaxed again too. Five of the nine whose filled level lay over r²SCAN's conduction edge or within 0.3 eV of it gave them to the band, but none of 11 deeper ones. With their electrons kept, their levels moved by 0.05 eV (root mean square; 3% of r²SCAN's gap). With the hydroxyl, 13 r²SCAN levels differed in VASP by 0.02 eV (2% of the gap), and 11 lay on average 0.57 eV over the RPA's, HSE06's 0.36 over, DD-PBE0's 0.04 under and HISS's 0.06 over (19, 12, 1 and 2% of G₀W₀'s gap). The correction for images puts its whole charge at the H, which by a model of two point charges lowers its level by about 0.02 eV.", "lab_check": "We found no measured thermodynamic level or formation energy of this defect in an amorphous film, so those and their trends with composition are unchecked. r²SCAN and HSE06 make H a shallow donor in crystalline ZnO, In₂O₃ and β-Ga₂O₃, as H or muonium is observed to be, while DD-PBE0 and HISS put its (+1/−1) level 0.3 eV under β-Ga₂O₃'s conduction edge. In dense amorphous InGaZnO₄ each method makes the lowest H⁺ stabler than the lowest H⁻ up to the conduction edge, in all eight cells, and in HSE06 no neutral atom was stable at any of 58 sites, as measured carriers and muons imply. A hydroxyl beside two trapped electrons, which was searched after that check, is stabler than the cell's lowest H⁺ at the edge in one of them in DD-PBE0 and HISS, and in none in r²SCAN or HSE06. With no bar set, H⁻'s filled level there (at the 50 or so sites where it stood out from the valence band) was on average 27% shallower in HSE06 than a measured state that grows with H but may be OH's, and 3 to 6% deeper in HISS and DD-PBE0. Five of hydrogen's harmonic wavenumbers in crystalline ZnO and In₂O₃ were 5.3% from measured ones in r²SCAN (root mean square, with the stretches' anharmonicity taken out), which just misses our bar of 5%. HSE06's gap of amorphous InGaZnO₄ is 21% under measured ones, and DD-PBE0's and HISS's are 8 to 9% over.", "cell": {"atoms": "Ga60 Zn12 O102", "side_Å": 12.83, "film's_density_g/cm³": 5.2}, "site": "cell 5, site 72, an O that was chosen at random, apart from its cell's others", "cell's_gap_eV": {"r²SCAN": 2.24, "HSE06": 3.39, "DD-PBE0": 4.71, "HISS": 4.43, "HSE06, relaxed": 3.41}, "calculated_static_permittivity_in_the_correction": 11.0, "charges": [{"charge": "+1", "starting_structures": "57, of which 10 went to another place or bonding", "hydrogen_is": "a hydroxyl", "hydrogen": [{"nearest_O_Å": 0.977, "next_O_Å": 1.92, "between_those_O_Å": 2.75, "nearest_O's_metals": "Ga at 1.84 Å (4 O), Ga at 1.95 Å (5 O)", "Bader_charge_e": 0.62}], "from_the_chosen_site_Å": 2.8, "film's_change": {"furthest_move": "Ga by 0.43 Å", "bonds_made": "2 Ga–O"}, "atoms_within_3.5_Å_xyz": "H 0.00 0.00 0.00; O -0.96 0.04 -0.20; O 1.47 1.12 0.52; Ga -1.33 1.94 -0.42; Ga -1.71 -1.43 -1.01; Ga 0.59 1.91 1.97; O -1.17 2.12 1.46; Zn 2.85 -0.31 -0.08; O 0.08 2.44 -1.55; Ga 1.75 2.31 -0.86; O -0.65 -1.68 -2.50; O 2.31 -0.99 -1.87; O 2.64 -1.85 0.99; O 0.57 -3.32 -0.63", "H's_wavenumbers_cm⁻¹": [3517, 1054, 619], "formation_energy_eV": {"r²SCAN": -0.22, "HSE06": 0.05, "DD-PBE0": 0.59, "HISS": 0.49, "HSE06, relaxed": 0.07}, "of_which_the_images'_correction_in_r²SCAN_eV": 0.13}, {"charge": "0", "searched_without": "any start from the hydroxyl beside trapped electrons, which with one electron may be a form too, and the lowest", "starting_structures": "2, of which 1 trapped their charge elsewhere in the film and 1 gave electrons to the conduction band", "no_form": "r²SCAN found none here, and the hybrids weren't tried."}, {"charge": "−1", "searched_as": "H⁻ on metal", "starting_structures": "45, of which 11 went to another place or bonding and 1 gave electrons to the conduction band", "hydrogen_is": "H on metal", "hydrogen": [{"nearest_O_Å": 2.564, "its_metals": "Ga at 1.54 Å (3 O)", "Bader_charge_e": -0.38}], "from_the_chosen_site_Å": 3.38, "film's_change": {"furthest_move": "Ga by 1.10 Å", "move_over_0.5_Å": "3 Ga and 4 O", "bonds_broken": "3 Ga–O and 1 Zn–O", "bonds_made": "2 Ga–O"}, "atoms_within_3.5_Å_xyz": "H 0.00 0.00 0.00; Ga -0.89 -1.14 0.53; O -0.14 -0.72 -2.45; O 0.08 -1.80 2.03; Ga 1.67 -1.00 -1.91; O -2.57 -0.49 1.01; Ga -0.87 1.02 -2.49; O 2.58 0.29 -1.13; O 1.25 -2.46 -0.83; O -2.21 1.50 -1.29; O -1.67 -2.47 -0.60; O -0.68 3.12 0.48; Ga 2.13 1.98 -1.43; O 0.50 2.26 -2.27; O 0.16 1.02 3.07; Zn -1.13 2.28 2.19; O 2.20 2.52 0.39; Ga 0.94 -0.60 3.20", "H's_wavenumbers_cm⁻¹": [1997, 716, 658], "highest_filled_Kohn–Sham_level_with_over_8%_on_H,_where_near_or_over_the_valence_edge_eV": {"HSE06, relaxed": -3.37}, "formation_energy_eV": {"r²SCAN": 0.89, "HSE06": 0.71, "DD-PBE0": 0.18, "HISS": 0.4, "HSE06, relaxed": 0.67}, "of_which_the_images'_correction_in_r²SCAN_eV": 0.1}, {"charge": "−1", "searched_as": "a hydroxyl beside two trapped electrons", "starting_structures": "85, of which 4 gave electrons to the conduction band, 17 went to another place or bonding and 1 trapped their charge elsewhere in the film", "hydrogen_is": "a hydroxyl", "hydrogen": [{"nearest_O_Å": 0.966, "next_O_Å": 1.94, "between_those_O_Å": 2.89, "nearest_O's_metals": "Ga at 1.96 Å (4 O), Ga at 2.04 Å (5 O)", "Bader_charge_e": 0.58}], "trapped_electrons": {"of_the_highest_filled_level": "Ga with 3 O has 23% (and gains 0.71 e), Ga with 4 O has 17% (and gains 0.44 e)", "closest_of_those_metals": "Ga–Ga at 2.41 Å, against 3.05 in the perfect film"}, "from_the_chosen_site_Å": 3.2, "film's_change": {"furthest_move": "O by 1.62 Å", "move_over_0.5_Å": "2 O", "bonds_broken": "3 Ga–O and 2 Zn–O", "bonds_made": "3 Ga–O"}, "atoms_within_3.5_Å_xyz": "H 0.00 0.00 0.00; O -0.47 -0.83 -0.13; O 0.99 1.66 -0.19; Ga -1.95 -0.60 -1.40; Zn 2.36 0.22 -0.86; O 2.16 -1.32 0.20; Ga 0.69 -2.48 0.17; Ga 0.03 2.44 1.19; Ga -1.86 1.80 -1.27; O -1.70 2.54 0.55; O 0.75 1.55 2.60; O 1.80 -0.49 -2.62; O -0.37 -2.91 1.64; O -0.02 -3.04 -1.47; Ga 1.15 2.82 -1.59", "H's_wavenumbers_cm⁻¹": [3676, 1009, 620], "trapped_electrons'_Kohn–Sham_level_eV": {"r²SCAN": -1.28, "HSE06": -2.06, "DD-PBE0": -3.23, "HISS": -2.76, "HSE06, relaxed": -2.05}, "formation_energy_eV": {"r²SCAN": 0.6, "HSE06": 0.42, "DD-PBE0": -0.04, "HISS": 0.25, "HSE06, relaxed": 0.42}, "of_which_the_images'_correction_in_r²SCAN_eV": 0.11, "relaxed_at_+1,_in_r²SCAN_at_the_lower_cutoff": {"over_the_form_given_at_+1_eV": 0.0, "film's_furthest_atom_from_its_first_place_Å": 0.43}}], "level_(+1/−1)_from_the_conduction_edge_eV": {"r²SCAN": 0.41, "HSE06": 0.18, "DD-PBE0": -0.32, "HISS": -0.12, "HSE06, relaxed": 0.17}, "that_level_with_each_form_at_−1_eV": {"searched as H⁻ on metal": {"r²SCAN": 0.55, "HSE06": 0.33, "DD-PBE0": -0.21, "HISS": -0.05, "HSE06, relaxed": 0.3}, "searched as a hydroxyl beside two trapped electrons": {"r²SCAN": 0.41, "HSE06": 0.18, "DD-PBE0": -0.32, "HISS": -0.12, "HSE06, relaxed": 0.17}}, "stable_charge_at_the_conduction_edge,_before_any_hop": {"r²SCAN": "+1", "HSE06": "+1", "DD-PBE0": "−1", "HISS": "−1", "HSE06, relaxed": "+1"}, "those_methods_agree_on_it": false, "note_on_the_runs": "A run of rough relaxations has up to four, with the time of all and the steps of the longest.", "run_times": ["rough r²SCAN relaxations of a search, in our DFT code, 30 runs (174 to 175 atoms): 95 to 3,095 s each on 4 vCPUs (AMD EPYC, Intel Xeon).", "relaxations with a learned potential, and not DFT, 2 runs (175 atoms): 7 s each on one shared H100.", "rough r²SCAN relaxations of a search, in our DFT code (174 atoms): 131 s on 8 vCPUs (AMD EPYC 9755).", "r²SCAN relaxation and single point, in our DFT code, 5 runs (174 to 175 atoms): 12 to 18 s each on one H100.", "single points in HSE06, DD-PBE0, HISS, with the search for lower states, in our DFT code, 4 runs (174 to 175 atoms): 38 to 61 s each on one H100.", "HSE06 relaxation and single point, in our DFT code, 4 runs (174 to 175 atoms): 22 to 27 s each on one H100.", "r²SCAN force constants by finite differences, in our DFT code, 3 runs (175 atoms): 364 to 764 s each on 8 vCPUs (AMD EPYC 9755).", "rough r²SCAN relaxations of a search, in our DFT code, 26 runs (174 to 175 atoms): 9 to 61 s each on one H100.", "the molecule H₂ in each method, in our DFT code (2 atoms): 41 s on one H200.", "r²SCAN relaxation and single point, in our DFT code (174 atoms): 148 s on 8 vCPUs (AMD EPYC).", "single points in r²SCAN, HSE06, DD-PBE0, HISS, with the search for lower states, in our DFT code (174 atoms): 126 s on one H100.", "single points in HSE06, with the search for lower states, in our DFT code (174 atoms): 47 s on one H100."]}